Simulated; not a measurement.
{"formula": "SrCaIr4", "space_group": "F-43m", "property": "magnetic ground state among collinear orders", "method": {"name": "r²SCAN", "program": "dft", "known_error": "On metals with no moment on V to Ni or in an f shell in our tests, it told rightly whether a magnet has a net moment or is an antiferromagnet in 4 of 7, gave moments to 7 of 18 that have no magnetic order, and made weak magnets' moments several times too large. Its competing phases and elements may have used any of our builds. Put on one zero, their energies agreed within 0.13 meV per atom in nine of ten, but about one magnetic run in fifty ended in another state."}, "notes": ["The moments are spins alone, and a site's is that within a sphere whose radius is about 0.4 of its atom's shortest bond.", "The values with spin–orbit coupling rest on a further run, with no atom moved and the spins started along c. All the others leave it out.", "The polarisation is averaged over about 0.1 eV."], "caution": "Some of these results are doubtful; see the notes after them.", "values": {"magnetic_order": "ferromagnetic", "kind_of_order_is_decided_in_this_method": true, "net_moment_μB_per_formula_unit": 0.94, "magnetisation_T": 0.099, "site_moments_μB": {"Ir": 0.25}, "spin_polarisation_at_fermi_level_percent": 4, "with_spin_orbit": {"sizes_of_spin_moments_μB": {"Ir": 0.13}, "net_spin_moment_μB_per_formula_unit": 0.48}, "without_it_on_the_same_k_points": {"sizes_of_spin_moments_μB": {"Ir": 0.24}, "net_spin_moment_μB_per_formula_unit": 0.93}, "list_of_orders": [{"order": "parallel spins", "energy_meV_per_magnetic_atom": 0}, {"order": "no moments", "energy_meV_per_magnetic_atom": 4.6}]}, "structure": {"cell": {"a": 7.618}, "sites": [["Sr", "4a", 0, 0, 0], ["Ca", "4c", 0.25, 0.25, 0.25], ["Ir", "16e", 0.6248, 0.6248, 0.6248]], "relaxed_in": "r²SCAN", "starting_structure": "a calculated one from the Alexandria database"}, "ground_state": {"method": "r²SCAN", "program": "dft", "energy_above_hull_meV_per_atom": 48}, "notes_on_the_results": {"notes": ["By their coarse meshes of k-points, the list's energies can be several meV off.", "DFT often gives a metal weak moments that the real one lacks, so this one's may not be real.", "This is the lowest state found from eight collinear starts. The list's distances and energies, per Ir, are from rougher runs with fewer k-points, on the structure relaxed from parallel spins. With the full k-points, and relaxed only where that promised a gain, the best other state lies 5.6 meV per Ir higher.", "Spin–orbit coupling takes the ground state's density of states at the Fermi level from 0.61 to 0.91 per eV per atom. So large a change may come from a sharp peak, and is then unreliable."]}}